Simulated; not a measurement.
{"formula": "C20H8F6O6", "space_group": "P-1", "property": "relaxed structure and formation energy", "method": {"name": "r²SCAN+rVV10", "program": "dft", "known_error": "On molecular and organic crystals with hydrogen in our tests, none with a Hubbard U, it put 14 formation energies 0.1 eV per atom below their measured enthalpies, and made volumes 5% too small, on average. Its competing phases and elements may have used any of our builds. Put on one zero, their energies agreed within 0.13 meV per atom in nine of ten, but about one magnetic run in fifty ended in another state."}, "notes": ["The hull is built from a list of measured and predicted phases of these elements, in the same method. Most of those were relaxed by a learned potential and then loosely by DFT, which in a few left the potential's cell as it was.", "The formation energy leaves out zero-point energy, which matters with so much hydrogen.", "The cohesive energy is relative to free atoms, and not to free molecules.", "An organic compound can lie far above the hull and still keep, since its bonds change only over high barriers.", "The groups are judged by their atoms' distances, and leave out bonds to metals.", "A label such as C1 counts that element's sites, in the structure's order.", "The formation energy is relative to graphite, H₂ molecules, O₂ molecules and F₂ molecules.", "Our list of phases has no other structure of this formula, so none was compared.", "In a crystal of molecules, the gap in r²SCAN+rVV10 was typically 35 to 45% narrower than by G₀W₀ in our tests."], "structure": {"cell": {"a": 5.034, "b": 7.099, "c": 13.093, "alpha": 96.38, "beta": 97.75, "gamma": 109.96}, "sites": [["C", "2i", 0.0211, 0.3015, 0.3674], ["C", "2i", 0.0264, 0.1017, 0.6788], ["C", "2i", 0.1215, 0.0645, 0.9882], ["C", "2i", 0.1635, 0.0495, 0.2807], ["C", "2i", 0.173, 0.843, 0.59], ["C", "2i", 0.191, 0.2519, 0.3019], ["C", "2i", 0.1925, 0.0423, 0.6157], ["C", "2i", 0.273, 0.4734, 0.1831], ["C", "2i", 0.3392, 0.1795, 0.9666], ["C", "2i", 0.403, 0.6819, 0.0587], ["H", "2i", 0.0489, 0.259, 0.6984], ["H", "2i", 0.3036, 0.8016, 0.5392], ["H", "2i", 0.261, 0.7599, 0.0806], ["H", "2i", 0.2826, 0.561, -0.0076], ["O", "2i", 0.0212, 0.4391, 0.1553], ["O", "2i", 0.3883, 0.3955, 0.2602], ["O", "2i", 0.4908, 0.5933, 0.1462], ["F", "2i", 0.0482, 0.4964, 0.3892], ["F", "2i", 0.3272, 1.001, 0.2178], ["F", "2i", 0.3855, 0.1869, 0.5775]], "relaxed_in": "r²SCAN+rVV10", "before_relaxation": {"source": "a measured one from the Crystallography Open Database", "space_group": "P-1", "cell": {"a": 5.242, "b": 7.156, "c": 13.215, "alpha": 93.43, "beta": 98.64, "gamma": 109.87}, "sites": [["C", "2i", 0.0229, 0.3054, 0.3638], ["C", "2i", 0.0521, 0.0941, 0.6756], ["C", "2i", 0.1202, 0.0639, 0.9875], ["C", "2i", 0.1378, 0.0497, 0.2833], ["C", "2i", 0.1702, 0.8315, 0.5928], ["C", "2i", 0.1792, 0.2505, 0.3007], ["C", "2i", 0.2025, 0.0287, 0.6148], ["C", "2i", 0.2766, 0.4726, 0.1796], ["C", "2i", 0.3264, 0.1736, 0.965], ["C", "2i", 0.4172, 0.6943, 0.0604], ["H", "2i", 0.0777, 0.2291, 0.6883], ["H", "2i", 0.2741, 0.7924, 0.5504], ["H", "2i", 0.3081, 0.7711, 0.0803], ["H", "2i", 0.3097, 0.598, 0.0013], ["O", "2i", 0.0396, 0.4419, 0.1488], ["O", "2i", 0.3786, 0.3901, 0.2585], ["O", "2i", 0.492, 0.5922, 0.1454], ["F", "2i", 0.0643, 0.5011, 0.3826], ["F", "2i", 0.2918, 0.995, 0.223], ["F", "2i", 0.3941, 0.1672, 0.574]]}}, "values": {"formation_energy_eV_per_atom": -0.443, "energy_above_hull_meV_per_atom": 408, "cohesive_energy_eV_per_atom": 5.33, "band_gap_eV": 3.76, "gap_is_direct": false, "least_direct_gap_eV": 3.89, "density_g_per_cm3": 1.77, "volume_Å3_per_atom": 10.74, "magnetic_order": "none", "covalent_groups_of_non_metals_per_formula_unit": {"C20H8F6O6": 1}, "dimensions_of_bonding": 0, "is_polar": false, "nearest_neighbours_Å": {"C–H": 1.08, "C–O": 1.2, "C–C": 1.21, "C–F": 1.34}, "neighbours": {"C1, C4 and C7": "1 F at 1.34 to 1.35 Å and 2 C at 1.38 to 1.39 Å", "C2 and C5": "1 H at 1.08 Å and 2 C at 1.38 Å (C–C–C 117°)", "C3": "2 C at 1.21 and 1.35 Å (180° apart)", "C6": "1 O at 1.38 Å and 2 C at 1.39 Å", "C8": "3 O (1 at 1.20, 1 at 1.33 and 1 at 1.36 Å)", "C9": "2 C at 1.21 and 1.44 Å (179° apart)", "C10": "2 H at 1.09 Å (108° apart), 1 C at 1.44 Å and 1 O at 1.46 Å (C–C–O 107°)", "H1, H2, H3 and H4": "1 C at 1.08 to 1.09 Å", "O1": "1 C at 1.20 Å", "O2 and O3": "2 C at 1.33 to 1.46 Å (114 to 115° apart)", "F1, F2 and F3": "1 C at 1.34 to 1.35 Å"}, "lowest_mixture_of_other_formulas": [{"formula": "C", "share_of_atoms": 0.438}, {"formula": "(H3O)(HF)3F", "space_group": "P-1", "share_of_atoms": 0.275, "formation_energy_eV_per_atom": -1.541, "structure_is_from": "the Materials Project"}, {"formula": "CO2", "space_group": "Pa-3", "share_of_atoms": 0.188, "formation_energy_eV_per_atom": -1.384, "structure_is_from": "the Materials Project"}, {"formula": "HF", "space_group": "Cmc2_1", "share_of_atoms": 0.1, "formation_energy_eV_per_atom": -1.678, "structure_is_from": "our own calculations"}], "energy_above_that_mixture_meV_per_atom": 408}, "measured": ["Measured at 150 K: a = 5.242 Å, b = 7.156 Å, c = 13.215 Å, α = 93.43°, β = 98.64° and γ = 109.87° (Dikundwar et al., CrystEngComm, 2013; COD 7210010). The relaxed volume is 6.1% smaller. In the measured cell, the relaxed fractional coordinates put every atom but H within 0.20 Å of its measured place, and every H within 0.34 Å. A measured place of H is often rough, above all where it was found with X-rays, which hardly see H and put it too near the atom that it is bonded to.", "Measured: volume 11.44 Å³/atom (150 K, diffraction)."], "notes_on_the_results": {"notes": ["DFT reaches this structure both by itself and after a learned potential has taken the relaxation's first steps. No distortion of lower symmetry was looked for, except any that an order of spins or orbitals brings, so the crystal may be unstable against one.", "Its volume ends 6% smaller than in the measured structure from which it began. The calculation leaves out thermal and zero-point expansion.", "The strongest bonds, judged by their lengths, form separate C₂₀H₈O₆F₆ groups, and the shortest contact between those is H–F at 2.24 Å. Between atoms other than H it is F–F at 2.91 Å.", "No moments survive from a start with parallel spins.", "The band gap is indirect, from the zone-boundary point k = (−0.5, 0.5, 0.5) to the zone-boundary point k = (0, 0.5, 0). The least direct gap lies at the zone-boundary point k = (−0.5, 0.5, 0.5). Here k is in the reciprocal axes of the conventional cell."]}, "run_times": {"relaxation_and_ground_state": ["The learned potential PET-MAD, first guess at the structure, which DFT may not use (40 atoms): 25 s on 4 vCPUs (AMD EPYC).", "r²SCAN+rVV10 single point, 2 runs (40 atoms, 24 k-points, spin-polarised): 15 to 25 s each on 16 vCPUs (Intel Xeon).", "r²SCAN+rVV10 relaxation, 5 runs (40 atoms): from 11 s (16 k-points, 12 steps) to 43 s (24 k-points, 20 steps) on 16 vCPUs, summing to 1.9 min.", "r²SCAN+rVV10 single point with band energies, 3 runs (40 atoms, 24 k-points): from 7 s (bands at 30 k-points) to 28 s (bands at 108 k-points) on 16 vCPUs, summing to 44 s.", "Together these used 54 vCPU-minutes."]}}